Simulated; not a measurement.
{"formula": "Ba3Zn2In2Ge4", "space_group": "P-3m1", "property": "electric field gradients and quadrupole couplings", "method": {"name": "r²SCAN", "program": "dft", "known_error": "In our tests on 74 crystals, 83 quadrupole couplings of various elements lay typically 10% from the measured ones, and within 25% four times in five, though small ones can be far off."}, "notes": ["The gradients are for atoms at rest. Vzz is the tensor's principal value of largest size. A coupling is the size of eQVzz/h, for the isotope's tabulated quadrupole moment Q (Stone, IAEA, INDC(NDS)-0833, 2021). A site's number counts its element's sites in the structure's order.", "Spin–orbit coupling is left out, which can move the gradients at and beside In. In our tests it moved some heavy elements' by next to nothing, and Bi's in Bi₂Se₃ by over half."], "caution": "Some of these results are doubtful; see the notes after them.", "structure": {"cell": {"a": 4.495, "c": 17.621}, "sites": [["Ba", "1a", 0, 0, 0], ["Ba", "2c", 0, 0, 0.2736], ["Zn", "2d", "1/3", "2/3", 0.1378], ["In", "2d", "1/3", "2/3", 0.5597], ["Ge", "2d", "1/3", "2/3", 0.3938], ["Ge", "2d", "1/3", "2/3", 0.8634]], "relaxed_in": "r²SCAN", "starting_structure": "a calculated one from the Alexandria database"}, "values": {"sites": {"Ba1": {"Vzz_1e21_V_per_m2": -3.73, "asymmetry": 0.0, "isotope": "137Ba", "quadrupole_coupling_size_MHz": 21.3, "highest_NQR_line_MHz": 10.6}, "Ba2": {"Vzz_1e21_V_per_m2": -2.41, "asymmetry": 0.0, "isotope": "137Ba", "quadrupole_coupling_size_MHz": 13.8, "highest_NQR_line_MHz": 6.88}, "Zn": {"Vzz_1e21_V_per_m2": 10.3, "asymmetry": 0.0, "isotope": "67Zn", "quadrupole_coupling_size_MHz": 30.4, "highest_NQR_line_MHz": 9.11}, "In": {"Vzz_1e21_V_per_m2": 4.95, "asymmetry": 0.0, "Vzz_axis": "along c (towards a neighbouring Ge)", "isotope": "115In", "quadrupole_coupling_size_MHz": 92.3, "highest_NQR_line_MHz": 15.4}, "Ge1": {"Vzz_1e21_V_per_m2": null}, "Ge2": {"Vzz_1e21_V_per_m2": -5.74, "asymmetry": 0.0, "isotope": "73Ge", "quadrupole_coupling_size_MHz": 27.2, "highest_NQR_line_MHz": 4.53}}}, "ground_state": {"method": "r²SCAN", "program": "dft", "energy_above_hull_meV_per_atom": 32, "magnetic_order": "none"}, "notes_on_the_results": {"notes": ["In 10²¹ V/m², Vzz comes out as −0.19 (asymmetry 0.00) at Ge1. That isn't given as a value, since it changes much with the k-points.", "By Löwdin's projections, In's p orbital along the axis of Vzz holds 0.59 electrons, and the two across it 0.60 each on average. These counts move charge from anions to cations, so they compare only between sites with like neighbours, and to about 0.03 electron. In our tests an imbalance of under 0.2 electron followed the gradient poorly.", "At Ba1, Ba2, Zn and Ge2, a coarser mesh of k-points may change the gradient by up to a quarter, or by 0.04 × 10²¹ V/m² where it is small."]}, "run_times": {"this_property": ["r²SCAN single point with electric field gradients (11 atoms, 784 k-points): 17 s on 16 vCPUs (AMD EPYC).", "r²SCAN single point with electric field gradients (11 atoms, 363 k-points): 22 s on 4 vCPUs (AMD EPYC).", "r²SCAN single point (11 atoms, 363 k-points): 21 s on 4 vCPUs (AMD EPYC).", "Together these used 7.4 vCPU-minutes."]}}